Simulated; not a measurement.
{"formula": "CuBr", "space_group": "F-43m", "property": "lattice thermal conductivity", "of": {"temperature_K": 300}, "method": {"name": "the phonons' Boltzmann equation with three-phonon, four-phonon and isotope scattering, and wave-like tunnelling between branches, on forces from r²SCAN", "program": "The DFT code, phono3py 4.13 and FourPhonon 1.3, with our own scripts for the force constants", "known_error": "In our tests near 300 K, some in PBEsol, crystals that were too anharmonic for this method or had imaginary modes came out at 0.3 to 4 times the measured value."}, "notes": ["Wavevectors q are in the reciprocal axes of the conventional cell.", "The remaining notes are on the crystal's structure and ground state.", "Another structure of this formula, one from Alexandria in space group I4/m, lies 42 meV per atom below the crystal.", "A real form can lie above another if it is made at high pressure or temperature. DFT can also misrank two forms, as r²SCAN puts rutile above anatase, and hcp Co above bcc.", "r²SCAN binds monovalent Cu in halides too weakly against divalent Cu and the metal, by 0.3 to 0.5 eV for each Cu atom in our tests against measurement. So it makes the real CuCl, CuBr and CuI unstable, and halides with less Cu too stable.", "r²SCAN puts Cu's and Ag's filled d levels too high, so such a compound's gap is typically 1 to 2 eV too narrow, and can close."], "caution": "Some of these results are doubtful; see the notes after them.", "structure": {"cell": {"a": 5.655}, "sites": [["Cu", "4a", 0, 0, 0], ["Br", "4c", 0.25, 0.25, 0.25]], "relaxed_in": "r²SCAN", "starting_structure": "a measured one from the Crystallography Open Database"}, "values": {"conductivity_W_per_m_K": null}, "measured": ["The measured thermal conductivity of the lattice is 1.25 W/(m K), at room temperature (quoted by Knoop, thesis, 2022).", "Defects scatter too, so a real sample's value tends to lie below a perfect crystal's."], "ground_state": {"method": "r²SCAN", "program": "dft", "energy_above_hull_meV_per_atom": 48, "magnetic_order": "none"}, "notes_on_the_results": {"notes": ["The conductivity isn't settled, since in displacements as large as thermal motion's at 300 K the cubic forces are 37.8% of the harmonic ones, and we trust force constants of the lattice at rest only up to 30%. The fitted force constants give no imaginary phonon.", "Its phonons' widths are on average 20.6% of their frequencies, counting none as over 100%, where we trust this perturbation theory only up to 8%. The solution itself came to 1.31 W/(m K), as a mean over directions. That and the figures below may be far off, and count as no values. In our tests, crystals that were too anharmonic mostly came out at 0.4 to 0.9 times their measured conductivities, but CuI at 4 times. The force constants were fitted to the forces in 76 randomly displaced supercells, with Born charges found by perturbation theory with r²SCAN.", "The heat capacity is 1.78 MJ/(m³ K). In displacements as large as classical thermal motion's, the cubic forces are 38% of the harmonic ones. The strongest bonds set that figure, which says little of a loosely held atom. Over all the modes, most of which carry little heat, the phonons' widths are on average 20.6% of their frequencies. Four-phonon collisions make 61% of the scattering of those that carry the heat.", "Half of the heat is carried by phonons below 22 cm⁻¹, and nine tenths below 56, in a spectrum that reaches 173 and whose widest gap runs from 122 to 133. Half is carried by free paths of over 39 nm, in modes that hold 0.52% of the heat capacity. Half is carried by phonons that are faster than 1.6 km/s, and half by those that live longer than 18 ps. These medians follow whichever modes still carry the heat, so more scattering can raise them.", "By frequency, 43% of the heat is carried below 20 cm⁻¹, and from there, in steps of 10 cm⁻¹, the shares are 22, 14, 8, 4, 3 and 2%, with 4% above 80. By branch, counted from the lowest at each wavevector, they are 28, 30, 41, 0, 0 and 0%.", "These are the 8 modes with the largest shares of the heat on this mesh of 9,261 wavevectors, each with its number of equivalent wavevectors, its frequency, speed and lifetime, and their joint share: branch 3 at q = (1/21, 1/21, 1/21), ×8, 19 cm⁻¹, 3.8 km/s, 48 ps, 8.8%; branch 3 at q = (1/7, 1/21, 1/21), ×24, 32 cm⁻¹, 3.4 km/s, 15 ps, 4.8%; branch 3 at q = (2/21, 0, 0), ×6, 19 cm⁻¹, 3.3 km/s, 44 ps, 4.4%; branch 3 at q = (2/21, 2/21, 0), ×12, 28 cm⁻¹, 3.4 km/s, 22 ps, 3.8%; branch 2 at q = (1/7, 1/21, 1/21), ×24, 14 cm⁻¹, 1.6 km/s, 51 ps, 3.4%; branch 2 at q = (2/21, 2/21, 0), ×12, 16 cm⁻¹, 1.8 km/s, 55 ps, 2.7%; branch 1 at q = (1/7, 1/21, 1/21), ×24, 14 cm⁻¹, 1.5 km/s, 43 ps, 2.6%; branch 2 at q = (1/7, 1/7, 1/21), ×24, 21 cm⁻¹, 2.0 km/s, 27 ps, 2.5%. The modes nearest Γ also stand for the longer waves that the mesh misses, so their shares, and those of the lowest frequencies, depend on the mesh. The four-phonon rates are sampled at random, so the lifetime and share of a mode that is scattered mostly that way can be far off.", "It would be the same with one isotope of each element, and the same by relaxation times. Tunnelling between modes gives 15% of it, or 0.20 W/(m K), which is left out of the shares of the heat above. Our own correction for the longest sound waves, which phono3py's mesh samples poorly, gives 10% of the conductivity. In grains of 100 nm, whose walls scatter every phonon, it is 0.93 W/(m K), or 71% as much. That includes 0.18 W/(m K) of tunnelling, which was calculated again with the walls' scattering added to the modes' widths. Of the heat in those grains, tunnelling aside, half is carried below 28 cm⁻¹ and nine tenths below 67, and the lowest three branches carry 99%. Tunnelling isn't calculated again for the mean value with one isotope of each element, but is held at 0.20 W/(m K). No value is given without four-phonon scattering, since it came out over three times as high or unphysical, as can happen where a mode has almost no three-phonon decay on the mesh.", "By the fitted force constants, the lowest optical mode at Γ is 133 cm⁻¹, with 56% of its kinetic energy on Cu and 44% on Br; and the lowest mode of the waves that double the cell, at L, is 32 cm⁻¹, moving the atoms mostly across the wavevector, with 58% of its kinetic energy on Cu and 42% on Br. Under 40 cm⁻¹ the fit can be off by tens of cm⁻¹, and can hide a weak instability. A mode can be low because its atoms are heavy, so these shares needn't show which atom is held most loosely.", "At 300 K its phonons are strongly damped. Heat then also shifts their frequencies, which is left out, and can change the value by a third or more.", "A separate calculation of its harmonic spectrum, by frozen waves, found no imaginary mode at its own wavevectors."]}, "run_times": {"this_property": ["Drawing of randomly displaced supercells: 1 s on 4 vCPUs (AMD EPYC).", "r²SCAN single point, 78 runs: from 6 s (16 atoms, 12 k-points) to 85 s (30 atoms, 36 k-points) on 4 vCPUs, summing to 27 min.", "r²SCAN single point, 2 runs (28 atoms, 18 k-points): 10 to 15 s each on 16 vCPUs.", "r²SCAN DFPT permittivity and Born charges with their ground state (2 atoms, 8×8×8 k-mesh, 11×11×11 k-mesh for the density and further k-points of its own for the field's response): 14 s on 4 vCPUs (Intel Xeon 6975P-C).", "phono3py and FourPhonon, phonon Boltzmann transport with three-phonon scattering and randomly sampled four-phonon processes, after a fit of force constants to given forces (2 atoms, 9,261 three-phonon q-points): 92 s on 16 vCPUs (AMD EPYC).", "Together these used 2.3 vCPU-hours."]}}